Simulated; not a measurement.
{"formula": "KMgF3", "space_group": "Pm-3m", "property": "phonon spectrum", "method": {"name": "harmonic phonons by finite displacements in r²SCAN", "program": "The DFT code for the forces and phonopy 4.13 for the interpolation, with our own scripts for the force constants and sums", "known_error": "In our tests of r²SCAN on insulators without moments, the highest optical frequency at Γ, without any longitudinal shift, was typically 1.3% from the measured one (91 crystals) and the entropy at 298 K 1.2% (62), with nine in ten within about 6 and 4%, but one soft polar mode was 30% too low."}, "notes": ["The force constants are from frozen waves at 14 distinct wavevectors, on a superlattice that is at least 22 Å across.", "The LO–TO splitting is from Born charges and ε∞ found by perturbation theory with r²SCAN.", "The optical frequencies at Γ are without the shift of the longitudinal modes.", "The sums over the modes are given whether or not the crystal survives to each temperature, and leave out anharmonicity and thermal expansion.", "An instability between the calculated wavevectors could be missed, as could a weak one to a uniform strain.", "The Debye temperature is that of a Debye spectrum with the same mean frequency, and can lie far from the usual one, which rests on the sound waves.", "The dispersion's lines are in the reciprocal axes of the conventional cell, and run from Γ up to the wave that doubles the primitive cell. A point with * is interpolated, which is least sure for the lowest branches, and can make a real mode imaginary. At ζ = 0 the longitudinal modes have their shift for that direction.", "The remaining notes are on the crystal's structure and ground state.", "The gap of a halide in r²SCAN is typically 25 to 35% too narrow, by our tests."], "structure": {"cell": {"a": 3.981}, "sites": [["K", "1a", 0, 0, 0], ["Mg", "1b", 0.5, 0.5, 0.5], ["F", "3c", 0, 0.5, 0.5]], "relaxed_in": "r²SCAN", "starting_structure": "a measured one from the Crystallography Open Database"}, "values": {"has_imaginary_modes": false, "highest_frequency_cm-1": 567, "optical_frequencies_at_gamma_cm-1": [159, 159, 159, 195, 195, 195, 294, 294, 294, 474, 474, 474], "highest_longitudinal_frequency_at_gamma_cm-1": 567, "frequencies_at_zone_boundary_cm-1": {"R": [99, 99, 99, 149, 149, 149, 287, 287, 287, 354, 354, 399, 399, 399, 507], "M": [102, 128, 141, 141, 211, 211, 215, 215, 224, 306, 355, 420, 420, 470, 482], "X": [128, 128, 135, 135, 177, 204, 214, 214, 231, 272, 272, 449, 466, 472, 472]}, "dispersion_cm-1": {"(ζ, 0, 0)": {"ζ = 0": [0, 0, 0, 159, 159, 192, 195, 195, 195, 294, 294, 354, 474, 474, 567], "ζ = 1/8*": [41, 41, 69, 158, 158, 197, 197, 197, 201, 292, 292, 358, 474, 474, 560], "ζ = 1/4": [78, 78, 125, 155, 155, 200, 202, 202, 220, 285, 285, 374, 473, 473, 538], "ζ = 3/8*": [109, 109, 147, 147, 163, 203, 210, 210, 231, 277, 277, 409, 472, 472, 503], "ζ = 1/2": [128, 128, 135, 135, 177, 204, 214, 214, 231, 272, 272, 449, 466, 472, 472]}, "(ζ, ζ, 0)": {"ζ = 0": [0, 0, 0, 159, 159, 192, 195, 195, 195, 294, 294, 354, 474, 474, 567], "ζ = 1/8*": [58, 58, 95, 157, 164, 191, 192, 198, 207, 289, 305, 358, 464, 474, 559], "ζ = 1/4": [102, 107, 149, 159, 162, 187, 197, 205, 243, 275, 335, 372, 438, 472, 538], "ζ = 3/8*": [117, 127, 140, 148, 182, 201, 208, 212, 251, 288, 357, 398, 418, 471, 506], "ζ = 1/2": [102, 128, 141, 141, 211, 211, 215, 215, 224, 306, 355, 420, 420, 470, 482]}, "(ζ, ζ, ζ)": {"ζ = 0": [0, 0, 0, 159, 159, 192, 195, 195, 195, 294, 294, 354, 474, 474, 567], "ζ = 1/8": [69, 69, 114, 163, 163, 185, 188, 207, 207, 302, 302, 358, 464, 464, 560], "ζ = 1/4": [116, 116, 146, 156, 158, 158, 234, 240, 240, 323, 323, 366, 437, 437, 542], "ζ = 3/8": [119, 121, 121, 144, 146, 146, 275, 275, 280, 343, 343, 382, 410, 410, 521], "ζ = 1/2": [99, 99, 99, 149, 149, 149, 287, 287, 287, 354, 354, 399, 399, 399, 507]}}, "density_of_states": {"bin_width_cm-1": 40, "percent_of_modes": [0, 1, 6, 23, 12, 9, 9, 8, 5, 5, 7, 8, 3, 3, 0]}, "mean_frequency_cm-1": 265, "mean_frequency_by_element_cm-1": {"K": 144, "Mg": 356, "F": 276}, "debye_temperature_of_the_mean_frequency_K": 509, "widest_gap_cm-1": 0, "zero_point_energy_meV_per_atom": 49.4, "vibrational_free_energy_meV_per_atom": {"50 K": 49, "100 K": 48, "200 K": 36, "298 K": 16, "600 K": -86, "1000 K": -279}, "vibrational_entropy_J_per_K_mol_atoms": {"50 K": 1.1, "100 K": 5.8, "200 K": 15.8, "298 K": 23.8, "600 K": 39.8, "1000 K": 52.2}, "isochoric_heat_capacity_J_per_K_mol_atoms": {"50 K": 3.4, "100 K": 10.5, "200 K": 18.3, "298 K": 21.4, "600 K": 23.9, "1000 K": 24.6}, "isochoric_specific_heat_at_298_K_J_per_g_K": 0.888, "mean_on_site_force_constant_N_per_m": {"K": 52, "Mg": 201, "F": 102}, "rms_displacement_along_one_axis_at_298_K_Å": {"K": 0.104, "Mg": 0.073, "F": 0.102}, "rms_displacement_along_one_axis_at_0_K_Å": {"K": 0.056, "Mg": 0.048, "F": 0.063}}, "measured": ["The measured highest infrared-active phonon that isn't an LO mode is 457 cm⁻¹, at room temperature, by far-infrared reflectivity, on a single crystal (Dubrovin et al., arXiv:2110.13026, 2021).", "A measured frequency includes anharmonicity, which a harmonic one leaves out, and a mode that the measurement doesn't see can lie higher.", "Measured: Debye temperature 556.5 K (cubic perovskite, 293 K, from elastic constants, from room-temperature elastic constants, Hill average, ultrasonic pulse).", "Measured: Debye temperature 557 K (perovskite, single crystal, 298 K, from elastic constants, from Hill average velocities, ultrasonic pulse).", "Measured: Debye temperature 556.5 K (perovskite, single crystal, 293 K, from elastic constants, from Hill average velocities, ultrasonic pulse).", "Measured: highest zone-centre phonon 456.7 cm⁻¹ (single crystal, infrared reflectivity at room temperature).", "Measured: highest zone-centre phonon 498 cm⁻¹ (cubic perovskite, highest of three infrared-active f1u modes, infrared absorption)."], "ground_state": {"method": "r²SCAN", "program": "dft", "energy_above_hull_meV_per_atom": 0, "magnetic_order": "none"}, "notes_on_the_results": {"notes": ["The zone's boundary is listed only where a wave doubles the cell. The softest mode there has 100% of its kinetic energy on F. F moves furthest.", "The spectrum has no gap wider than 6 cm⁻¹."]}, "run_times": {"this_property": ["r²SCAN single point, 25 runs: from 5 s (5 atoms, 128 k-points) to 22 s (20 atoms, 32 k-points) on 4 vCPUs (AMD EPYC), summing to 6.9 min.", "r²SCAN single point, 14 runs (40 atoms, 16 k-points): 11 to 18 s each on 16 vCPUs (AMD EPYC), summing to 2.9 min.", "r²SCAN DFPT permittivity and Born charges with their ground state (5 atoms, 128 k-points, further k-points of its own for the field's response): 8 s on 4 vCPUs (AMD EPYC).", "phonopy, phonon spectrum and thermal properties from given force constants (5 atoms): 3 s on 4 vCPUs (AMD EPYC).", "phonopy, phonon density of states from given force constants (5 atoms): 6 s on 4 vCPUs (AMD EPYC).", "phonopy, phonon dispersion from given force constants (5 atoms): 2 s on 4 vCPUs (AMD EPYC).", "Together these used 76 vCPU-minutes."]}}